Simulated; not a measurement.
{"formula": "CaFe4Sb12", "space_group": "Im-3", "property": "relaxed structure and ground state", "method": {"name": "LDA", "program": "dft", "in_general": "The crystal is relaxed with density functional theory in a plane-wave PAW code, using LDA, the local density approximation, with spin. DFT starts from a learned potential's guess (PET-MAD or PET-OMat) where that lies near the starting structure, and from the starting structure too where the guess goes far. A few collinear magnetic orders are tried wherever a moment survives, and the relaxation keeps the starting symmetry unless such an order lowers it. All this is at 0 K, for perfectly ordered crystals, without zero-point energy, spin–orbit coupling, a Hubbard U or long-range dispersion forces.", "caveats": ["Its PAW files were made for PBE, and in tests two programs' LDA formation energies typically differed by 0.01 eV per atom, and by 0.02 in oxides."]}, "caution": "Some of these results are doubtful; see the notes after them.", "structure": {"cell": {"a": 8.988}, "sites": [["Ca", "2a", 0, 0, 0], ["Fe", "8c", 0.25, 0.25, 0.25], ["Sb", "24g", 0, 0.1625, 0.3337]], "relaxed_in": "LDA", "starting_structure": "a calculated one from the Materials Project", "before_relaxation": {"space_group": "Im-3", "cell": {"a": 9.159}, "sites": [["Ca", "2a", 0, 0, 0], ["Fe", "8c", 0.25, 0.25, 0.25], ["Sb", "24g", 0, 0.1606, 0.3349]]}}, "values": {"volume_Å3_per_atom": 21.35, "density_g_per_cm3": 7.89, "formation_energy_eV_per_atom": -0.212, "band_gap_eV": 0.0, "magnetic_order": "ferromagnetic", "net_spin_moment_μB_per_formula_unit": 1.87, "largest_atomic_spin_moment_μB": 0.44}, "notes_on_the_results": {"notes": ["Relaxed CaFe₄Sb₁₂: space group Im-3, 17 atoms in the primitive cell, 21.35 Å³ per atom, 7.89 g/cm³", "Neighbours: Ca has 12 Sb at 3.34 Å [distorted icosahedron]. Fe has 6 Sb at 2.50 Å [octahedron, angles 85 to 95°]. Sb has 2 Fe at 2.50 Å (128° apart), 2 Sb at 2.92 and 2.99 Å and 1 Ca at 3.34 Å. The shortest Ca–Fe distance is 3.89 Å.", "Formation energy: −0.212 eV per atom, from fcc Ca (space group Fm-3m), hcp Fe (space group P6_3/mmc; LDA puts this form 160 meV per atom lower than bcc Fe) and rhombohedral Sb (space group R-3m).", "Magnetism: ferromagnetic, with a net moment of 1.87 μB per formula unit (μ₀M = 0.060 T). The moments within atomic spheres, whose radii are about 0.4 of each atom's shortest bond and so grow with it, are Fe 0.44 μB. DFT often gives a metal weak moments that the real one lacks, so these may not be real.", "This is the lowest state found from ten collinear starts. On the structure relaxed from parallel spins, rougher runs with fewer k-points give the states these energies in meV per Fe, by the share of Fe–Fe pairs that are opposed: parallel, 0; 1/3 at 4.49 Å and 2/3 at 6.36 Å (0.3 μB on Fe), +10.2; none at 4.49 Å and half at 6.36 Å (0.4 μB on only half of the Fe), +12.1; no moments, +14.1. With the full k-points, and relaxed only where that promised a gain, the best other state lies 10.6 meV per Fe higher.", "Band gap (LDA): none, so it is a metal. Its Fermi level lies about 0.3 eV below a gap of about 0.4 eV, with 2 holes between them for every 17 atoms. The density of states at the Fermi level, averaged over about 0.1 eV, is 0.93 per eV per atom. Its spin polarisation is 84%, in favour of the minority spin. It isn't a half-metal: the majority spin has a gap of 0.40 eV, but the Fermi level lies 0.26 eV below it."]}, "run_times": {"this_calculation": ["LDA single point, 8 runs (17 atoms): from 7 s (5×5×5 k-mesh, light settings) to 23 s (256 k-points, spin-polarised) on 4 vCPUs (AMD EPYC), summing to 94 s.", "LDA single point, 7 runs (spin-polarised): from 9 s (34 atoms, 54 k-points, light settings) to 70 s (34 atoms, 64 k-points, light settings) on 16 vCPUs, summing to 3.0 min.", "LDA relaxation (17 atoms, 5×5×5 k-mesh, spin-polarised, 5 steps): 11 s on 16 vCPUs (AMD EPYC).", "LDA single point, 2 runs (17 atoms, 5×5×5 k-mesh, spin-polarised, light settings): 56 s to 3.0 min each on 16 vCPUs (AMD EPYC).", "LDA single point with band energies, 3 runs (17 atoms, 256 k-points, spin-polarised): from 13 s (bands at 19 k-points) to 33 s (bands at 59 k-points) on 16 vCPUs, summing to 69 s.", "Together these used 2.3 vCPU-hours."]}}